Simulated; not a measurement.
{"material": "amorphous Y₀.₉Zn₀.₁O₁.₄₅ on GaN", "family": "amorphous insulators on GaN and silicon carbide", "design": {"channel": "GaN", "host": "Y", "guest": "Zn", "share": 0.1, "nitrogen": 0}, "what": "one periodic stack of partly crystallised Y₀.₉Zn₀.₁O₁.₄₅ and GaN(0001), with two interfaces", "formula": "Ga120Y38Zn4H18N120O70", "method": "Quenched from the melt with the learned potential PET-MAD, and partly relaxed in r²SCAN with the channel's inner planes held. The barriers use this stack's line-up, HSE06 edges for the channel, and dielectric-dependent PBE0 edges for the vibrating glass. The channel is two mirrored halves, whose backs are capped with hydrogen and face each other across a gap.", "check_against_measurements": {"summary": "Barriers for holes were compared with 18 photoemission values from three groups, mostly of simple oxides on GaN. A change of insulator within one group's values was 0.63 eV off, against 1.03 eV for predicting no change, but among the metal oxides alone it was hardly better than predicting no change. Barriers for electrons failed the same check (1.6 eV off, no better than no change), and oxynitrides, the interface's own dipole and the other properties are unchecked.", "properties": {"barrier for holes": {"bar": "missed, with an error in a change of 0.63 eV, where 0.5 was allowed and predicting no change gives 1.03", "least_change_taken_as_resolved": "0.65 eV"}}, "failed": {"barrier for electrons": "an error in a change of 1.63 eV, against a bar of 0.50 and 1.60 for predicting no change"}}, "known_limit": "Against 12 measured cases on GaN and SiC, ten of this method's conduction edges were within about 0.8 eV, as often high as low. MgO's was about 3 eV too low, and that of an oxide of Al and Ti 1.5 eV too high. So a change in the barrier for electrons between insulators was no better than predicting none.", "caveats": ["By our own rule, a cell is partly crystallised if its cations' strongest Bragg peak is over half a perfect crystal's. Glassy ones have 0.15 to 0.4 of it, and some lie between.", "The hybrid's gaps of these glasses can miss those of real films by about 2 eV either way. Silica's is 9.9 eV against a measured 8.9 (Afanas'ev and Stesmans, 2000), and MgO's barriers on GaN are 2.3 eV for holes and 0.1 for electrons, against a measured 1.2 and 2.8 (Supardan and colleagues, 2019)."], "quench_ps": 13.8, "partly_crystallised": true, "strongest_bragg_peak_of_the_cations": 0.582, "barriers_ev": {"electrons": 1.245, "holes": 1.02}, "r2scan_gap_at_one_k_point_ev": 2.405, "largest_force_left_ev_angstrom": 0.068, "structure_from_learned_potential": {"lattice_angstrom": [[9.567, 5.524, 0.0], [-9.567, 5.524, 0.0], [0.0, 0.0, 45.875]], "sites_fractional": [["Ga", 0.9961, 0.5016, 0.6099], ["Ga", 0.1649, 0.8375, 0.6108], ["Ga", 0.9985, 0.9993, 0.6125], ["Ga", 0.1614, 0.333, 0.611], ["Ga", 0.3304, 0.6711, 0.6106], ["Ga", 0.33, 0.1708, 0.6118], ["Ga", 0.4958, 0.5001, 0.6128], ["Ga", 0.6637, 0.8363, 0.6135], ["Ga", 0.4963, 0.0009, 0.6095], ["Ga", 0.6629, 0.3375, 0.6113], ["Ga", 0.8294, 0.6705, 0.6116], ["Ga", 0.8322, 0.1677, 0.6116], ["N", 0.1637, 0.6697, 0.5973], ["N", 0.3307, 0.0038, 0.5971], ["N", 0.1625, 0.167, 0.5977], ["N", 0.3306, 0.5023, 0.5981], ["N", 0.499, 0.835, 0.5973], ["N", 0.4965, 0.3364, 0.5976], ["N", 0.6608, 0.6685, 0.5984], ["N", 0.831, 0.0002, 0.5984], ["N", 0.6655, 0.1696, 0.5979], ["N", 0.8297, 0.5033, 0.5973], ["N", 0.9975, 0.8337, 0.5974], ["N", 0.9956, 0.3342, 0.597], ["Ga", 0.1665, 0.6672, 0.5547], ["Ga", 0.3328, 0.0007, 0.5547], ["Ga", 0.166, 0.1663, 0.5552], ["Ga", 0.3334, 0.5002, 0.5553], ["Ga", 0.5006, 0.8333, 0.5549], ["Ga", 0.4995, 0.3339, 0.5551], ["Ga", 0.6655, 0.6669, 0.5556], ["Ga", 0.833, 0.9996, 0.5556], ["Ga", 0.6672, 0.1675, 0.5551], ["Ga", 0.8327, 0.5006, 0.5549], ["Ga", 0.9995, 0.8333, 0.555], ["Ga", 0.9994, 0.3331, 0.5547], ["N", 0.0, 0.5, 0.541], ["N", 0.1667, 0.8333, 0.541], ["N", 0.0, 0.0, 0.541], ["N", 0.1667, 0.3333, 0.541], ["N", 0.3333, 0.6667, 0.541], ["N", 0.3333, 0.1667, 0.541], ["N", 0.5, 0.5, 0.541], ["N", 0.6667, 0.8333, 0.541], ["N", 0.5, 0.0, 0.541], ["N", 0.6667, 0.3333, 0.541], ["N", 0.8333, 0.6667, 0.541], ["N", 0.8333, 0.1667, 0.541], ["Ga", 0.0, 0.5, 0.4984], ["Ga", 0.1667, 0.8333, 0.4984], ["Ga", 0.0, 0.0, 0.4984], ["Ga", 0.1667, 0.3333, 0.4984], ["Ga", 0.3333, 0.6667, 0.4984], ["Ga", 0.3333, 0.1667, 0.4984], ["Ga", 0.5, 0.5, 0.4984], ["Ga", 0.6667, 0.8333, 0.4984], ["Ga", 0.5, 0.0, 0.4984], ["Ga", 0.6667, 0.3333, 0.4984], ["Ga", 0.8333, 0.6667, 0.4984], ["Ga", 0.8333, 0.1667, 0.4984], ["N", 0.1667, 0.6667, 0.4844], ["N", 0.3333, 1.0, 0.4844], ["N", 0.1667, 0.1667, 0.4844], ["N", 0.3333, 0.5, 0.4844], ["N", 0.5, 0.8333, 0.4844], ["N", 0.5, 0.3333, 0.4844], ["N", 0.6667, 0.6667, 0.4844], ["N", 0.8333, 1.0, 0.4844], ["N", 0.6667, 0.1667, 0.4844], ["N", 0.8333, 0.5, 0.4844], ["N", 0.0, 0.8333, 0.4844], ["N", 1.0, 0.3333, 0.4844], ["Ga", 0.1667, 0.6667, 0.4418], ["Ga", 0.3333, 1.0, 0.4418], ["Ga", 0.1667, 0.1667, 0.4418], ["Ga", 0.3333, 0.5, 0.4418], ["Ga", 0.5, 0.8333, 0.4418], ["Ga", 0.5, 0.3333, 0.4418], ["Ga", 0.6667, 0.6667, 0.4418], ["Ga", 0.8333, 1.0, 0.4418], ["Ga", 0.6667, 0.1667, 0.4418], ["Ga", 0.8333, 0.5, 0.4418], ["Ga", 0.0, 0.8333, 0.4418], ["Ga", 1.0, 0.3333, 0.4418], ["N", 0.0, 0.5, 0.4278], ["N", 0.1667, 0.8333, 0.4278], ["N", 0.0, 0.0, 0.4278], ["N", 0.1667, 0.3333, 0.4278], ["N", 0.3333, 0.6667, 0.4278], ["N", 0.3333, 0.1667, 0.4278], ["N", 0.5, 0.5, 0.4278], ["N", 0.6667, 0.8333, 0.4278], ["N", 0.5, 0.0, 0.4278], ["N", 0.6667, 0.3333, 0.4278], ["N", 0.8333, 0.6667, 0.4278], ["N", 0.8333, 0.1667, 0.4278], ["Ga", 0.0, 0.5, 0.3852], ["Ga", 0.1667, 0.8333, 0.3852], ["Ga", 0.0, 0.0, 0.3852], ["Ga", 0.1667, 0.3333, 0.3852], ["Ga", 0.3333, 0.6667, 0.3852], ["Ga", 0.3333, 0.1667, 0.3852], ["Ga", 0.5, 0.5, 0.3852], ["Ga", 0.6667, 0.8333, 0.3852], ["Ga", 0.5, 0.0, 0.3852], ["Ga", 0.6667, 0.3333, 0.3852], ["Ga", 0.8333, 0.6667, 0.3852], ["Ga", 0.8333, 0.1667, 0.3852], ["N", 0.1667, 0.6667, 0.3712], ["N", 0.3333, 1.0, 0.3712], ["N", 0.1667, 0.1667, 0.3712], ["N", 0.3333, 0.5, 0.3712], ["N", 0.5, 0.8333, 0.3712], ["N", 0.5, 0.3333, 0.3712], ["N", 0.6667, 0.6667, 0.3712], ["N", 0.8333, 1.0, 0.3712], ["N", 0.6667, 0.1667, 0.3712], ["N", 0.8333, 0.5, 0.3712], ["N", 0.0, 0.8333, 0.3712], ["N", 1.0, 0.3333, 0.3712], ["H", 0.3333, 1.0, 0.349], ["H", 0.1667, 0.1667, 0.349], ["H", 0.3333, 0.5, 0.349], ["H", 0.5, 0.8333, 0.349], ["H", 0.6667, 0.6667, 0.349], ["H", 0.6667, 0.1667, 0.349], ["H", 0.8333, 0.5, 0.349], ["H", 0.0, 0.8333, 0.349], ["H", 1.0, 0.3333, 0.349], ["Ga", 0.9933, 0.514, 0.9994], ["Ga", 0.1741, 0.8309, 0.997], ["Ga", 0.0058, 0.998, 0.9994], ["Ga", 0.168, 0.3338, 0.0071], ["Ga", 0.3435, 0.6649, 0.9981], ["Ga", 0.3365, 0.163, 0.9999], ["Ga", 0.5079, 0.4971, 0.0001], ["Ga", 0.6741, 0.8339, 0.0008], ["Ga", 0.5028, 0.9922, 0.0004], ["Ga", 0.6641, 0.3294, 0.9985], ["Ga", 0.8461, 0.6584, 0.0009], ["Ga", 0.8331, 0.1672, 0.9981], ["N", 0.1726, 0.6643, 0.0123], ["N", 0.3361, 0.9964, 0.0138], ["N", 0.1688, 0.1662, 0.0142], ["N", 0.339, 0.4976, 0.0139], ["N", 0.5051, 0.8277, 0.0151], ["N", 0.5003, 0.3287, 0.0143], ["N", 0.677, 0.6652, 0.0133], ["N", 0.8417, 0.005, 0.0135], ["N", 0.6677, 0.1649, 0.0133], ["N", 0.824, 0.4867, 0.0171], ["N", 0.0075, 0.8325, 0.0131], ["N", 0.001, 0.3408, 0.0111], ["Ga", 0.168, 0.667, 0.0556], ["Ga", 0.3335, 0.9989, 0.0561], ["Ga", 0.1671, 0.1648, 0.0573], ["Ga", 0.3361, 0.5021, 0.0571], ["Ga", 0.5007, 0.8329, 0.0568], ["Ga", 0.5007, 0.3326, 0.0564], ["Ga", 0.6685, 0.6667, 0.0562], ["Ga", 0.8345, 0.0009, 0.0561], ["Ga", 0.6665, 0.167, 0.0559], ["Ga", 0.8314, 0.4978, 0.058], ["Ga", 0.0015, 0.8332, 0.0561], ["Ga", 0.9976, 0.3343, 0.0564], ["N", 0.0, 0.5, 0.0706], ["N", 0.1667, 0.8333, 0.0706], ["N", 0.0, 0.0, 0.0706], ["N", 0.1667, 0.3333, 0.0706], ["N", 0.3333, 0.6667, 0.0706], ["N", 0.3333, 0.1667, 0.0706], ["N", 0.5, 0.5, 0.0706], ["N", 0.6667, 0.8333, 0.0706], ["N", 0.5, 0.0, 0.0706], ["N", 0.6667, 0.3333, 0.0706], ["N", 0.8333, 0.6667, 0.0706], ["N", 0.8333, 0.1667, 0.0706], ["Ga", 0.0, 0.5, 0.1132], ["Ga", 0.1667, 0.8333, 0.1132], ["Ga", 0.0, 0.0, 0.1132], ["Ga", 0.1667, 0.3333, 0.1132], ["Ga", 0.3333, 0.6667, 0.1132], ["Ga", 0.3333, 0.1667, 0.1132], ["Ga", 0.5, 0.5, 0.1132], ["Ga", 0.6667, 0.8333, 0.1132], ["Ga", 0.5, 0.0, 0.1132], ["Ga", 0.6667, 0.3333, 0.1132], ["Ga", 0.8333, 0.6667, 0.1132], ["Ga", 0.8333, 0.1667, 0.1132], ["N", 0.1667, 0.6667, 0.1272], ["N", 0.3333, 1.0, 0.1272], ["N", 0.1667, 0.1667, 0.1272], ["N", 0.3333, 0.5, 0.1272], ["N", 0.5, 0.8333, 0.1272], ["N", 0.5, 0.3333, 0.1272], ["N", 0.6667, 0.6667, 0.1272], ["N", 0.8333, 1.0, 0.1272], ["N", 0.6667, 0.1667, 0.1272], ["N", 0.8333, 0.5, 0.1272], ["N", 0.0, 0.8333, 0.1272], ["N", 1.0, 0.3333, 0.1272], ["Ga", 0.1667, 0.6667, 0.1698], ["Ga", 0.3333, 1.0, 0.1698], ["Ga", 0.1667, 0.1667, 0.1698], ["Ga", 0.3333, 0.5, 0.1698], ["Ga", 0.5, 0.8333, 0.1698], ["Ga", 0.5, 0.3333, 0.1698], ["Ga", 0.6667, 0.6667, 0.1698], ["Ga", 0.8333, 1.0, 0.1698], ["Ga", 0.6667, 0.1667, 0.1698], ["Ga", 0.8333, 0.5, 0.1698], ["Ga", 0.0, 0.8333, 0.1698], ["Ga", 1.0, 0.3333, 0.1698], ["N", 0.0, 0.5, 0.1838], ["N", 0.1667, 0.8333, 0.1838], ["N", 0.0, 0.0, 0.1838], ["N", 0.1667, 0.3333, 0.1838], ["N", 0.3333, 0.6667, 0.1838], ["N", 0.3333, 0.1667, 0.1838], ["N", 0.5, 0.5, 0.1838], ["N", 0.6667, 0.8333, 0.1838], ["N", 0.5, 0.0, 0.1838], ["N", 0.6667, 0.3333, 0.1838], ["N", 0.8333, 0.6667, 0.1838], ["N", 0.8333, 0.1667, 0.1838], ["Ga", 0.0, 0.5, 0.2265], ["Ga", 0.1667, 0.8333, 0.2265], ["Ga", 0.0, 0.0, 0.2265], ["Ga", 0.1667, 0.3333, 0.2265], ["Ga", 0.3333, 0.6667, 0.2265], ["Ga", 0.3333, 0.1667, 0.2265], ["Ga", 0.5, 0.5, 0.2265], ["Ga", 0.6667, 0.8333, 0.2265], ["Ga", 0.5, 0.0, 0.2265], ["Ga", 0.6667, 0.3333, 0.2265], ["Ga", 0.8333, 0.6667, 0.2265], ["Ga", 0.8333, 0.1667, 0.2265], ["N", 0.1667, 0.6667, 0.2404], ["N", 0.3333, 1.0, 0.2404], ["N", 0.1667, 0.1667, 0.2404], ["N", 0.3333, 0.5, 0.2404], ["N", 0.5, 0.8333, 0.2404], ["N", 0.5, 0.3333, 0.2404], ["N", 0.6667, 0.6667, 0.2404], ["N", 0.8333, 1.0, 0.2404], ["N", 0.6667, 0.1667, 0.2404], ["N", 0.8333, 0.5, 0.2404], ["N", 0.0, 0.8333, 0.2404], ["N", 1.0, 0.3333, 0.2404], ["H", 0.3333, 1.0, 0.2626], ["H", 0.1667, 0.1667, 0.2626], ["H", 0.3333, 0.5, 0.2626], ["H", 0.5, 0.8333, 0.2626], ["H", 0.6667, 0.6667, 0.2626], ["H", 0.6667, 0.1667, 0.2626], ["H", 0.8333, 0.5, 0.2626], ["H", 0.0, 0.8333, 0.2626], ["H", 1.0, 0.3333, 0.2626], ["O", 0.6463, 0.4858, 0.7022], ["Y", 0.6231, 0.6547, 0.8059], ["O", 0.4891, 0.9971, 0.6499], ["Y", 0.3107, 0.508, 0.6761], ["O", 0.9658, 0.186, 0.7126], ["Y", 0.857, 0.0069, 0.6826], ["O", 0.9005, 0.9837, 0.8914], ["O", 0.9606, 0.205, 0.7728], ["O", 0.7444, 0.1508, 0.8941], ["O", 0.2775, 0.1723, 0.8985], ["O", 0.4627, 0.13, 0.7013], ["O", 0.2242, 0.8459, 0.771], ["Y", 0.0982, 0.3823, 0.8074], ["O", 0.4421, 0.3048, 0.7489], ["O", 0.4295, 0.112, 0.7911], ["O", 0.909, 0.5503, 0.886], ["Y", 0.1047, 0.1187, 0.8661], ["Y", 0.1513, 0.9304, 0.8105], ["O", 0.2525, 0.6555, 0.8958], ["O", 0.4556, 0.4733, 0.8372], ["O", 0.8298, 0.1686, 0.9578], ["Y", 0.3927, 0.4965, 0.748], ["O", 0.5974, 0.02, 0.762], ["O", 0.8325, 0.1674, 0.6526], ["O", 0.8746, 0.3599, 0.8256], ["Y", 0.6144, 0.8305, 0.7467], ["O", 0.0756, 0.9974, 0.7146], ["O", 0.4426, 0.4931, 0.9008], ["Y", 0.7739, 0.3301, 0.8679], ["O", 0.3304, 0.1613, 0.9604], ["O", 0.7539, 0.3208, 0.7689], ["O", 0.2584, 0.351, 0.7817], ["O", 0.3319, 0.1739, 0.6517], ["Zn", 0.5362, 0.437, 0.8698], ["Y", 0.6691, 0.4482, 0.7495], ["Y", 0.9985, 0.3432, 0.6802], ["O", 0.52, 0.973, 0.9616], ["O", 0.4165, 0.0229, 0.9115], ["O", 0.9333, 0.6057, 0.9694], ["Y", 0.6438, 0.1617, 0.8046], ["O", 0.2979, 0.8732, 0.8382], ["Y", 0.6547, 0.6696, 0.6807], ["Y", 0.8815, 0.7735, 0.8709], ["O", 0.3823, 0.6636, 0.9595], ["O", 0.9954, 0.7056, 0.8283], ["O", 0.8141, 0.6718, 0.6516], ["O", 0.4811, 0.4952, 0.6541], ["Y", 0.3578, 0.809, 0.9311], ["O", 0.0118, 0.7094, 0.6992], ["Y", 0.1872, 0.9889, 0.9306], ["Y", 0.123, 0.1811, 0.743], ["Y", 0.4393, 0.3079, 0.6891], ["O", 0.4747, 0.6683, 0.7078], ["O", 0.6798, 0.7495, 0.8504], ["Y", 0.1239, 0.6869, 0.8659], ["O", 0.3242, 0.8425, 0.7151], ["O", 0.6221, 0.3705, 0.8978], ["O", 0.0281, 0.0065, 0.959], ["Y", 0.8019, 0.1921, 0.7414], ["O", 0.7053, 0.0217, 0.8256], ["O", 0.5716, 0.2212, 0.8451], ["O", 0.5374, 0.8066, 0.8993], ["O", 0.6615, 0.3345, 0.9571], ["Y", 0.3941, 0.6134, 0.8704], ["O", 0.0324, 0.2165, 0.8376], ["O", 0.1513, 0.5405, 0.7019], ["O", 0.2301, 0.5801, 0.836], ["O", 0.6091, 0.6081, 0.7553], ["O", 0.2667, 0.1311, 0.8357], ["Y", 0.9244, 0.832, 0.7456], ["O", 0.1758, 0.8491, 0.6519], ["Y", 0.8999, 0.0358, 0.8059], ["Zn", 0.0493, 0.8845, 0.6789], ["O", 0.3235, 0.6852, 0.6512], ["Y", 0.4035, 0.0294, 0.7467], ["Y", 0.5663, 0.6709, 0.9334], ["O", 0.7697, 0.6952, 0.9147], ["Y", 0.6533, 0.1721, 0.6752], ["O", 0.5264, 0.4943, 0.9606], ["Y", 0.8098, 0.5375, 0.9286], ["Y", 0.8612, 0.0095, 0.9374], ["Y", 0.1238, 0.6731, 0.7364], ["Y", 0.4708, 0.8444, 0.6836], ["O", 0.2835, 0.3546, 0.7102], ["O", 0.8156, 0.3362, 0.7041], ["O", 0.1116, 0.8735, 0.8863], ["Y", 0.8962, 0.5302, 0.7982], ["O", 0.9808, 0.9411, 0.8366], ["O", 0.6615, 0.3436, 0.6515], ["O", 0.9065, 0.6303, 0.7551], ["O", 0.7757, 0.8311, 0.7136], ["O", 0.7063, 0.8417, 0.9616], ["Zn", 0.1484, 0.6763, 0.6706], ["Y", 0.6317, 0.1463, 0.9342], ["Y", 0.3784, 0.0646, 0.8669], ["O", 0.6558, 0.84, 0.6544], ["O", 0.0651, 0.0086, 0.7757], ["Y", 0.7052, 0.9554, 0.8698], ["O", 0.2042, 0.8365, 0.9574], ["O", 0.4521, 0.6915, 0.7805], ["Y", 0.4132, 0.2934, 0.8041], ["O", 0.7727, 0.8525, 0.7779], ["O", 0.6637, 0.4797, 0.8], ["O", 0.9925, 0.5072, 0.6503], ["O", 0.9894, 0.9814, 0.6521], ["Y", 0.8353, 0.5216, 0.6782], ["Zn", 0.3328, 0.0152, 0.6681], ["Y", 0.4447, 0.3226, 0.9291], ["O", 0.1104, 0.5576, 0.779], ["O", 0.6657, 0.0113, 0.7054], ["O", 0.1509, 0.3433, 0.6505], ["Y", 0.3011, 0.7373, 0.8009]]}, "structure_after_r2scan": {"lattice_angstrom": [[9.567, 5.524, 0.0], [-9.567, 5.524, 0.0], [0.0, 0.0, 45.875]], "sites_fractional": [["Ga", 0.9959, 0.5015, 0.6101], ["Ga", 0.1648, 0.8373, 0.611], ["Ga", 0.9982, 0.9991, 0.6126], ["Ga", 0.1613, 0.3332, 0.6111], ["Ga", 0.3302, 0.6708, 0.6108], ["Ga", 0.3298, 0.1704, 0.6118], ["Ga", 0.4955, 0.5, 0.6128], ["Ga", 0.6637, 0.8363, 0.6136], ["Ga", 0.4961, 0.0005, 0.6097], ["Ga", 0.6625, 0.3373, 0.6115], ["Ga", 0.8293, 0.6702, 0.6118], ["Ga", 0.832, 0.1674, 0.6118], ["N", 0.1637, 0.6696, 0.5974], ["N", 0.3306, 0.0033, 0.5971], ["N", 0.1624, 0.1671, 0.5977], ["N", 0.3305, 0.5024, 0.5981], ["N", 0.4988, 0.8348, 0.5974], ["N", 0.4965, 0.3364, 0.5976], ["N", 0.6609, 0.6685, 0.5985], ["N", 0.8309, 0.0002, 0.5984], ["N", 0.6653, 0.1695, 0.5981], ["N", 0.8294, 0.503, 0.5974], ["N", 0.9975, 0.8336, 0.5975], ["N", 0.9953, 0.3343, 0.5971], ["Ga", 0.1664, 0.6673, 0.5549], ["Ga", 0.3328, 0.0006, 0.5548], ["Ga", 0.1659, 0.1664, 0.5553], ["Ga", 0.3334, 0.5002, 0.5554], ["Ga", 0.5006, 0.8333, 0.555], ["Ga", 0.4995, 0.3339, 0.5552], ["Ga", 0.6656, 0.6669, 0.5557], ["Ga", 0.833, 0.9997, 0.5557], ["Ga", 0.6671, 0.1675, 0.5553], ["Ga", 0.8326, 0.5006, 0.5551], ["Ga", 0.9995, 0.8333, 0.5552], ["Ga", 0.9993, 0.3332, 0.5549], ["N", 0.0, 0.5, 0.541], ["N", 0.1667, 0.8333, 0.541], ["N", 0.0, 0.0, 0.541], ["N", 0.1667, 0.3333, 0.541], ["N", 0.3333, 0.6667, 0.541], ["N", 0.3333, 0.1667, 0.541], ["N", 0.5, 0.5, 0.541], ["N", 0.6667, 0.8333, 0.541], ["N", 0.5, 0.0, 0.541], ["N", 0.6667, 0.3333, 0.541], ["N", 0.8333, 0.6667, 0.541], ["N", 0.8333, 0.1667, 0.541], ["Ga", 0.0, 0.5, 0.4984], ["Ga", 0.1667, 0.8333, 0.4984], ["Ga", 0.0, 0.0, 0.4984], ["Ga", 0.1667, 0.3333, 0.4984], ["Ga", 0.3333, 0.6667, 0.4984], ["Ga", 0.3333, 0.1667, 0.4984], ["Ga", 0.5, 0.5, 0.4984], ["Ga", 0.6667, 0.8333, 0.4984], ["Ga", 0.5, 0.0, 0.4984], ["Ga", 0.6667, 0.3333, 0.4984], ["Ga", 0.8333, 0.6667, 0.4984], ["Ga", 0.8333, 0.1667, 0.4984], ["N", 0.1667, 0.6667, 0.4844], ["N", 0.3333, 1.0, 0.4844], ["N", 0.1667, 0.1667, 0.4844], ["N", 0.3333, 0.5, 0.4844], ["N", 0.5, 0.8333, 0.4844], ["N", 0.5, 0.3333, 0.4844], ["N", 0.6667, 0.6667, 0.4844], ["N", 0.8333, 1.0, 0.4844], ["N", 0.6667, 0.1667, 0.4844], ["N", 0.8333, 0.5, 0.4844], ["N", 0.0, 0.8333, 0.4844], ["N", 1.0, 0.3333, 0.4844], ["Ga", 0.1667, 0.6667, 0.4418], ["Ga", 0.3333, 1.0, 0.4418], ["Ga", 0.1667, 0.1667, 0.4418], ["Ga", 0.3333, 0.5, 0.4418], ["Ga", 0.5, 0.8333, 0.4418], ["Ga", 0.5, 0.3333, 0.4418], ["Ga", 0.6667, 0.6667, 0.4418], ["Ga", 0.8333, 1.0, 0.4418], ["Ga", 0.6667, 0.1667, 0.4418], ["Ga", 0.8333, 0.5, 0.4418], ["Ga", 0.0, 0.8333, 0.4418], ["Ga", 1.0, 0.3333, 0.4418], ["N", 0.0, 0.5, 0.4278], ["N", 0.1667, 0.8333, 0.4278], ["N", 0.0, 0.0, 0.4278], ["N", 0.1667, 0.3333, 0.4278], ["N", 0.3333, 0.6667, 0.4278], ["N", 0.3333, 0.1667, 0.4278], ["N", 0.5, 0.5, 0.4278], ["N", 0.6667, 0.8333, 0.4278], ["N", 0.5, 0.0, 0.4278], ["N", 0.6667, 0.3333, 0.4278], ["N", 0.8333, 0.6667, 0.4278], ["N", 0.8333, 0.1667, 0.4278], ["Ga", 0.0, 0.5, 0.3852], ["Ga", 0.1667, 0.8333, 0.3852], ["Ga", 0.0, 0.0, 0.3852], ["Ga", 0.1667, 0.3333, 0.3852], ["Ga", 0.3333, 0.6667, 0.3852], ["Ga", 0.3333, 0.1667, 0.3852], ["Ga", 0.5, 0.5, 0.3852], ["Ga", 0.6667, 0.8333, 0.3852], ["Ga", 0.5, 0.0, 0.3852], ["Ga", 0.6667, 0.3333, 0.3852], ["Ga", 0.8333, 0.6667, 0.3852], ["Ga", 0.8333, 0.1667, 0.3852], ["N", 0.1667, 0.6667, 0.3712], ["N", 0.3333, 1.0, 0.3712], ["N", 0.1667, 0.1667, 0.3712], ["N", 0.3333, 0.5, 0.3712], ["N", 0.5, 0.8333, 0.3712], ["N", 0.5, 0.3333, 0.3712], ["N", 0.6667, 0.6667, 0.3712], ["N", 0.8333, 1.0, 0.3712], ["N", 0.6667, 0.1667, 0.3712], ["N", 0.8333, 0.5, 0.3712], ["N", 0.0, 0.8333, 0.3712], ["N", 1.0, 0.3333, 0.3712], ["H", 0.3333, 1.0, 0.349], ["H", 0.1667, 0.1667, 0.349], ["H", 0.3333, 0.5, 0.349], ["H", 0.5, 0.8333, 0.349], ["H", 0.6667, 0.6667, 0.349], ["H", 0.6667, 0.1667, 0.349], ["H", 0.8333, 0.5, 0.349], ["H", 0.0, 0.8333, 0.349], ["H", 1.0, 0.3333, 0.349], ["Ga", 0.9932, 0.5142, 0.9994], ["Ga", 0.1743, 0.8317, 0.9969], ["Ga", 0.0052, 0.9983, 0.9991], ["Ga", 0.168, 0.3343, 0.007], ["Ga", 0.3434, 0.6656, 0.9981], ["Ga", 0.3364, 0.1638, 0.9999], ["Ga", 0.5078, 0.4975, 1.0], ["Ga", 0.6737, 0.8343, 0.0005], ["Ga", 0.5028, 0.9929, 0.0004], ["Ga", 0.6644, 0.3299, 0.9987], ["Ga", 0.8459, 0.6588, 0.0006], ["Ga", 0.8328, 0.1674, 0.9982], ["N", 0.1726, 0.665, 0.0124], ["N", 0.3364, 0.9973, 0.0138], ["N", 0.1685, 0.1664, 0.0142], ["N", 0.3392, 0.4982, 0.0139], ["N", 0.5053, 0.8284, 0.015], ["N", 0.5005, 0.3294, 0.0143], ["N", 0.677, 0.6657, 0.0131], ["N", 0.8414, 0.005, 0.0135], ["N", 0.6677, 0.1653, 0.0135], ["N", 0.8245, 0.4879, 0.0171], ["N", 0.0075, 0.833, 0.013], ["N", 0.001, 0.3411, 0.0113], ["Ga", 0.168, 0.6672, 0.0555], ["Ga", 0.3336, 0.999, 0.056], ["Ga", 0.167, 0.1647, 0.0571], ["Ga", 0.3362, 0.5022, 0.057], ["Ga", 0.5007, 0.833, 0.0567], ["Ga", 0.5007, 0.3327, 0.0564], ["Ga", 0.6687, 0.6669, 0.056], ["Ga", 0.8344, 0.0009, 0.056], ["Ga", 0.6664, 0.167, 0.0559], ["Ga", 0.8313, 0.498, 0.058], ["Ga", 0.0015, 0.8332, 0.0559], ["Ga", 0.9976, 0.3345, 0.0563], ["N", 0.0, 0.5, 0.0706], ["N", 0.1667, 0.8333, 0.0706], ["N", 0.0, 0.0, 0.0706], ["N", 0.1667, 0.3333, 0.0706], ["N", 0.3333, 0.6667, 0.0706], ["N", 0.3333, 0.1667, 0.0706], ["N", 0.5, 0.5, 0.0706], ["N", 0.6667, 0.8333, 0.0706], ["N", 0.5, 0.0, 0.0706], ["N", 0.6667, 0.3333, 0.0706], ["N", 0.8333, 0.6667, 0.0706], ["N", 0.8333, 0.1667, 0.0706], ["Ga", 0.0, 0.5, 0.1132], ["Ga", 0.1667, 0.8333, 0.1132], ["Ga", 0.0, 0.0, 0.1132], ["Ga", 0.1667, 0.3333, 0.1132], ["Ga", 0.3333, 0.6667, 0.1132], ["Ga", 0.3333, 0.1667, 0.1132], ["Ga", 0.5, 0.5, 0.1132], ["Ga", 0.6667, 0.8333, 0.1132], ["Ga", 0.5, 0.0, 0.1132], ["Ga", 0.6667, 0.3333, 0.1132], ["Ga", 0.8333, 0.6667, 0.1132], ["Ga", 0.8333, 0.1667, 0.1132], ["N", 0.1667, 0.6667, 0.1272], ["N", 0.3333, 1.0, 0.1272], ["N", 0.1667, 0.1667, 0.1272], ["N", 0.3333, 0.5, 0.1272], ["N", 0.5, 0.8333, 0.1272], ["N", 0.5, 0.3333, 0.1272], ["N", 0.6667, 0.6667, 0.1272], ["N", 0.8333, 1.0, 0.1272], ["N", 0.6667, 0.1667, 0.1272], ["N", 0.8333, 0.5, 0.1272], ["N", 0.0, 0.8333, 0.1272], ["N", 1.0, 0.3333, 0.1272], ["Ga", 0.1667, 0.6667, 0.1698], ["Ga", 0.3333, 1.0, 0.1698], ["Ga", 0.1667, 0.1667, 0.1698], ["Ga", 0.3333, 0.5, 0.1698], ["Ga", 0.5, 0.8333, 0.1698], ["Ga", 0.5, 0.3333, 0.1698], ["Ga", 0.6667, 0.6667, 0.1698], ["Ga", 0.8333, 1.0, 0.1698], ["Ga", 0.6667, 0.1667, 0.1698], ["Ga", 0.8333, 0.5, 0.1698], ["Ga", 0.0, 0.8333, 0.1698], ["Ga", 1.0, 0.3333, 0.1698], ["N", 0.0, 0.5, 0.1838], ["N", 0.1667, 0.8333, 0.1838], ["N", 0.0, 0.0, 0.1838], ["N", 0.1667, 0.3333, 0.1838], ["N", 0.3333, 0.6667, 0.1838], ["N", 0.3333, 0.1667, 0.1838], ["N", 0.5, 0.5, 0.1838], ["N", 0.6667, 0.8333, 0.1838], ["N", 0.5, 0.0, 0.1838], ["N", 0.6667, 0.3333, 0.1838], ["N", 0.8333, 0.6667, 0.1838], ["N", 0.8333, 0.1667, 0.1838], ["Ga", 0.0, 0.5, 0.2265], ["Ga", 0.1667, 0.8333, 0.2265], ["Ga", 0.0, 0.0, 0.2265], ["Ga", 0.1667, 0.3333, 0.2265], ["Ga", 0.3333, 0.6667, 0.2265], ["Ga", 0.3333, 0.1667, 0.2265], ["Ga", 0.5, 0.5, 0.2265], ["Ga", 0.6667, 0.8333, 0.2265], ["Ga", 0.5, 0.0, 0.2265], ["Ga", 0.6667, 0.3333, 0.2265], ["Ga", 0.8333, 0.6667, 0.2265], ["Ga", 0.8333, 0.1667, 0.2265], ["N", 0.1667, 0.6667, 0.2404], ["N", 0.3333, 1.0, 0.2404], ["N", 0.1667, 0.1667, 0.2404], ["N", 0.3333, 0.5, 0.2404], ["N", 0.5, 0.8333, 0.2404], ["N", 0.5, 0.3333, 0.2404], ["N", 0.6667, 0.6667, 0.2404], ["N", 0.8333, 1.0, 0.2404], ["N", 0.6667, 0.1667, 0.2404], ["N", 0.8333, 0.5, 0.2404], ["N", 0.0, 0.8333, 0.2404], ["N", 1.0, 0.3333, 0.2404], ["H", 0.3333, 1.0, 0.2626], ["H", 0.1667, 0.1667, 0.2626], ["H", 0.3333, 0.5, 0.2626], ["H", 0.5, 0.8333, 0.2626], ["H", 0.6667, 0.6667, 0.2626], ["H", 0.6667, 0.1667, 0.2626], ["H", 0.8333, 0.5, 0.2626], ["H", 0.0, 0.8333, 0.2626], ["H", 1.0, 0.3333, 0.2626], ["O", 0.6455, 0.4859, 0.7024], ["Y", 0.6223, 0.6534, 0.8059], ["O", 0.4887, 0.9967, 0.6501], ["Y", 0.31, 0.5069, 0.6766], ["O", 0.9652, 0.1872, 0.7129], ["Y", 0.8576, 0.0068, 0.6832], ["O", 0.9025, 0.9815, 0.8915], ["O", 0.9586, 0.2034, 0.7732], ["O", 0.7469, 0.1477, 0.8949], ["O", 0.2768, 0.1716, 0.8986], ["O", 0.4614, 0.1286, 0.7016], ["O", 0.224, 0.8446, 0.7712], ["Y", 0.0968, 0.381, 0.8076], ["O", 0.4422, 0.3071, 0.75], ["O", 0.4295, 0.1103, 0.7915], ["O", 0.9096, 0.5464, 0.8863], ["Y", 0.105, 0.118, 0.866], ["Y", 0.1509, 0.9286, 0.8105], ["O", 0.2562, 0.6547, 0.8958], ["O", 0.4561, 0.4708, 0.8372], ["O", 0.8296, 0.1693, 0.9581], ["Y", 0.3927, 0.4947, 0.7481], ["O", 0.5979, 0.0193, 0.7624], ["O", 0.8318, 0.1668, 0.6527], ["O", 0.8747, 0.3592, 0.826], ["Y", 0.613, 0.8285, 0.7469], ["O", 0.0699, 0.9967, 0.7142], ["O", 0.4444, 0.4926, 0.9006], ["Y", 0.7758, 0.3264, 0.8682], ["O", 0.3291, 0.1619, 0.9605], ["O", 0.7535, 0.3206, 0.7692], ["O", 0.2559, 0.3499, 0.7817], ["O", 0.3323, 0.1728, 0.6516], ["Zn", 0.5357, 0.4311, 0.8697], ["Y", 0.6697, 0.449, 0.7497], ["Y", 0.9975, 0.3424, 0.6802], ["O", 0.5204, 0.974, 0.9617], ["O", 0.416, 0.0238, 0.9118], ["O", 0.9323, 0.6051, 0.9691], ["Y", 0.6441, 0.1614, 0.8048], ["O", 0.2972, 0.8706, 0.8384], ["Y", 0.6539, 0.6692, 0.6806], ["Y", 0.8832, 0.7721, 0.8707], ["O", 0.3816, 0.6639, 0.9595], ["O", 0.9944, 0.7041, 0.829], ["O", 0.8139, 0.6708, 0.6517], ["O", 0.4802, 0.495, 0.654], ["Y", 0.3588, 0.8098, 0.9307], ["O", 0.0105, 0.7104, 0.6999], ["Y", 0.186, 0.9885, 0.9304], ["Y", 0.1215, 0.1806, 0.7432], ["Y", 0.4399, 0.3076, 0.6886], ["O", 0.4747, 0.667, 0.7079], ["O", 0.6798, 0.7495, 0.8505], ["Y", 0.1248, 0.6836, 0.866], ["O", 0.3262, 0.8398, 0.7158], ["O", 0.6222, 0.3659, 0.8984], ["O", 0.0261, 0.0074, 0.9588], ["Y", 0.8008, 0.1919, 0.7416], ["O", 0.7065, 0.0231, 0.8261], ["O", 0.5727, 0.2188, 0.8459], ["O", 0.5408, 0.8081, 0.8996], ["O", 0.6626, 0.3339, 0.9576], ["Y", 0.3988, 0.6146, 0.87], ["O", 0.0308, 0.2148, 0.8379], ["O", 0.1495, 0.5398, 0.7021], ["O", 0.2313, 0.5786, 0.8363], ["O", 0.6091, 0.6081, 0.7556], ["O", 0.2667, 0.1293, 0.8358], ["Y", 0.9235, 0.8309, 0.7455], ["O", 0.1755, 0.848, 0.6521], ["Y", 0.8997, 0.0341, 0.8058], ["Zn", 0.048, 0.8833, 0.6787], ["O", 0.3237, 0.6844, 0.6514], ["Y", 0.4047, 0.0272, 0.7473], ["Y", 0.5667, 0.6704, 0.9332], ["O", 0.768, 0.6916, 0.9143], ["Y", 0.653, 0.1715, 0.6755], ["O", 0.5261, 0.4936, 0.9605], ["Y", 0.8085, 0.5347, 0.9283], ["Y", 0.8596, 0.0112, 0.9368], ["Y", 0.1227, 0.6719, 0.737], ["Y", 0.4717, 0.8435, 0.6837], ["O", 0.2841, 0.3534, 0.7103], ["O", 0.8144, 0.3355, 0.7042], ["O", 0.1132, 0.8705, 0.8866], ["Y", 0.8943, 0.5288, 0.7987], ["O", 0.9811, 0.9403, 0.8367], ["O", 0.6608, 0.3434, 0.6517], ["O", 0.9061, 0.6303, 0.7558], ["O", 0.7737, 0.8294, 0.7138], ["O", 0.7067, 0.8419, 0.9614], ["Zn", 0.1487, 0.6759, 0.6711], ["Y", 0.6308, 0.1468, 0.9341], ["Y", 0.3775, 0.0619, 0.8668], ["O", 0.6556, 0.84, 0.6545], ["O", 0.0651, 0.0077, 0.7758], ["Y", 0.7083, 0.9549, 0.8697], ["O", 0.2054, 0.8377, 0.9575], ["O", 0.4515, 0.6903, 0.7809], ["Y", 0.4118, 0.2921, 0.8038], ["O", 0.7721, 0.8516, 0.778], ["O", 0.6639, 0.479, 0.8003], ["O", 0.9917, 0.5078, 0.6505], ["O", 0.9882, 0.981, 0.6521], ["Y", 0.8353, 0.5216, 0.6787], ["Zn", 0.333, 0.0144, 0.6683], ["Y", 0.4438, 0.3217, 0.9289], ["O", 0.1088, 0.5571, 0.7795], ["O", 0.6656, 0.011, 0.7055], ["O", 0.1507, 0.3441, 0.6505], ["Y", 0.2996, 0.7345, 0.8011]]}, "definitions": "The barrier for holes is the channel's valence edge less the insulator's, and that for electrons is the insulator's conduction edge less the channel's. By our own rule, the glass's valence edge passes over one filled level for every 20 anions, which in oxides usually puts it 0.2 to 0.7 eV under the highest, and with nitrogen can put it further. Its conduction edge passes over up to as many empty levels that are spread over fewer than ten atoms.", "run_times": ["r²SCAN and HSE06 on the channel's crystal (4 atoms): 11 s on 16 vCPUs (Intel Xeon).", "melt, quench and vibrations of the glass with PET-MAD, 6 runs (98 atoms): 1,544 to 2,130 s each on 4 vCPUs (AMD EPYC).", "r²SCAN relaxation of the glass in the DFT code, 6 runs (98 atoms): 142 to 667 s each on 16 vCPUs (Intel Xeon).", "levels of the glass in the DFT code, once with HSE06 and twice with dielectric-dependent PBE0, 6 runs (98 atoms): 354 to 741 s each on 16 vCPUs (Intel Xeon).", "melt and quench of the insulator on the channel with PET-MAD, 10 runs (280 atoms): 936 to 2,673 s each on 16 vCPUs (AMD EPYC, Intel Xeon).", "r²SCAN relaxation of the stack in the DFT code, 10 runs (370 atoms): 285 to 1,100 s each on 16 vCPUs (Intel Xeon)."]}